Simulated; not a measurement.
{"formula": "BaZrZnAs3", "space_group": "P2_1/m", "property": "orbital make-up of the electronic states", "method": {"name": "r²SCAN+rVV10, with Löwdin's projections of the states", "program": "our DFT code", "known_error": "In our tests on 61 crystals, our DFT code and VASP agreed within 0.05 eV on a centre and 1 point on a share nine times in ten, but another choice of orbitals often changes a share by 10 to 60% of itself, and typically moves a centre by 0.1 eV, or by 0.3 for an early metal's d and 0.7 for a metal's p."}, "notes": ["Our DFT code projects the states on free atoms' orbitals, made orthogonal by Löwdin's method, and our own script averages over energy, so counts and shares are approximate.", "A shell's centre is the mean energy of the middle 80% of its filled states, over all its element's atoms, and its marks are the means around their 10% and 90% points. Its count includes its share of the bonds, so a formally empty shell has one too.", "In our tests against measurement (in arXiv:1505.05245 and arXiv:2007.11150), r²SCAN put the d states of Zn and Cd 1.6 to 3.2 eV too high.", "Energies are from the Fermi level, and states are counted down to −17 eV. A shell may have gaps between its marks, so its centre is a mean and needn't be a level. Weight in a distant band can pull a mark far out, and the centre too.", "Densities of states are of both spins, and are converged to about 5%, except beside narrow peaks and in dips. Those at the Fermi level are averaged over about 0.1 eV, so beside a steep edge they take in its tail.", "The rest of the states lies in shells that aren't named, such as most elements' outer s, or in no orbital, as between the atoms. Most metals' empty p shells aren't projected on, so their neighbours' counts and shares take in part of that weight.", "The empty d shell of Ba is projected on for the shares, and not for the counts.", "The d shell of Ba is wide enough to take in part of the neighbours' states, so its weight at the Fermi level can be too high.", "These states are calculated without spin–orbit coupling, which would split Ba 5p."], "values": {"filled_shells": {"Ba 5p": {"electrons_per_atom": 6.0, "centre_eV": -13.08, "lower_mark_eV": -13.4, "upper_mark_eV": -12.0}, "Zr 4d": {"electrons_per_atom": 2.9, "centre_eV": null, "lower_mark_eV": null, "upper_mark_eV": -0.8}, "Zn 3d": {"electrons_per_atom": 10.0, "centre_eV": -7.05, "lower_mark_eV": -7.3, "upper_mark_eV": -6.8}, "As 4s": {"electrons_per_atom": 1.7, "centre_eV": -10.19, "lower_mark_eV": -11.4, "upper_mark_eV": -6.9}, "As 4p": {"electrons_per_atom": 4.2, "centre_eV": -1.99, "lower_mark_eV": -4.3, "upper_mark_eV": -0.5}}, "states_at_the_fermi_level_per_eV_per_atom": 0.4, "mean_states_per_eV_per_atom_in_ranges_from_the_fermi_level": {"−1.5 to 0 eV": 0.67, "−0.3 to 0 eV": 0.42, "0 to 0.3 eV": 0.29, "0 to 1.5 eV": 0.19}, "shares_at_the_fermi_level_percent": {"As 4p": 78, "Zr 4d": 10, "Ba 5d": 6, "As 4s": 1, "Zn 3d": 1, "the rest": 5}, "states_at_the_fermi_level_per_eV_per_atom_of_its_element": {"Ba 5d": 0.13, "Zr 4d": 0.23, "Zn 3d": 0.024, "As 4s": 0.009, "As 4p": 0.62}}, "structure": {"cell": {"a": 8.609, "b": 4.013, "c": 9.383, "beta": 111.94}, "sites": [["Ba", "2e", 0.2217, 0.25, 0.2498], ["Zr", "2e", 0.6789, 0.25, 0.1404], ["Zn", "2e", 0.0908, 0.25, 0.6], ["As", "2e", 0.1081, 0.25, 0.8679], ["As", "2e", 0.5285, 0.25, 0.8329], ["As", "2e", 0.7636, 0.25, 0.4552]], "relaxed_in": "r²SCAN+rVV10", "starting_structure": "a calculated one from the Alexandria database"}, "ground_state": {"method": "r²SCAN+rVV10", "program": "our DFT code", "energy_above_hull_meV_per_atom": 92, "magnetic_order": "none"}, "notes_on_the_results": {"notes": ["Part of Zr 4d lies far down, among the s bands, which pull its lower mark down to −7.9 eV, and can pull its centre too, which comes out at −2.43 eV, so neither is given as a value.", "Within 1.5 eV of the Fermi level the density of states, per eV and atom and averaged over about 0.1 eV, is highest (0.93) at −1.35 eV. Within 1.5 eV of the Fermi level it is lowest (0.066) at +1.05 eV."]}, "run_times": {"this_property": ["Our DFT code, r²SCAN+rVV10 single point with density of states, 2 runs (12 atoms, 180 k-points, 1,152-point k-mesh for the density of states): 62 to 64 s each on 16 vCPUs (AMD EPYC).", "Of these, the runs added for the analysis of the shells (methods run: r²SCAN+rVV10) used 17 vCPU-minutes.", "Of these, the runs added for the analysis of the Fermi level (methods run: r²SCAN+rVV10) used 17 vCPU-minutes.", "A calculation may also rest on runs that weren't added for it."]}}